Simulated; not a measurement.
{"formula": "YMgSi2", "space_group": "I4_1/amd", "property": "electric field gradients and quadrupole couplings", "method": {"name": "r²SCAN", "program": "dft", "known_error": "In our tests on 74 crystals, 83 quadrupole couplings of various elements lay typically 10% from the measured ones, and within 25% four times in five, though small ones can be far off."}, "notes": ["The gradients are for atoms at rest. Vzz is the tensor's principal value of largest size. A coupling is the size of eQVzz/h, for the isotope's tabulated quadrupole moment Q (Stone, IAEA, INDC(NDS)-0833, 2021). A site's number counts its element's sites in the structure's order."], "caution": "Some of these results are doubtful; see the notes after them.", "structure": {"origin_choice": 2, "cell": {"a": 4.166, "c": 36.408}, "sites": [["Y", "8e", 0, 0.25, 0.2967], ["Mg", "8e", 0, 0.25, 0.1249], ["Si", "8e", 0, 0.25, 0.7642], ["Si", "8e", 0, 0.25, 0.8269]], "relaxed_in": "r²SCAN", "starting_structure": "a guess, made by putting other elements into another crystal's structure, and relaxing or resizing it with learned potentials"}, "values": {"sites": {"Y": {"Vzz_1e21_V_per_m2": 1.01, "asymmetry": 0.21}, "Mg": {"Vzz_1e21_V_per_m2": 0.42, "asymmetry": 0.16, "Vzz_axis": "at right angles to c", "isotope": "25Mg", "quadrupole_coupling_size_MHz": 2.03, "highest_NQR_line_MHz": 0.605}, "Si1": {"Vzz_1e21_V_per_m2": 1.93, "asymmetry": 0.14}, "Si2": {"Vzz_1e21_V_per_m2": 1.7, "asymmetry": 0.3}}}, "ground_state": {"method": "r²SCAN", "program": "dft", "energy_above_hull_meV_per_atom": 40, "magnetic_order": "none"}, "notes_on_the_results": {"notes": ["At Y, Si1 and Si2, a coarser mesh of k-points may change the gradient by up to a quarter, or by 0.04 × 10²¹ V/m² where it is small."]}, "run_times": {"this_property": ["r²SCAN single point with electric field gradients (16 atoms, 675 k-points): 8 s on 16 vCPUs (AMD EPYC).", "r²SCAN single point with electric field gradients (16 atoms, 288 k-points): 15 s on 4 vCPUs (AMD EPYC).", "Together these used 3.1 vCPU-minutes."]}}